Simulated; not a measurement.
{"formula": "NiAsO3", "space_group": "P1", "property": "altermagnetism and spin splitting", "method": {"name": "r²SCAN+U (U = 2.4 eV on Ni)", "program": "dft", "known_error": "Its classing of a given order agreed with a second analysis for all 137 antiferromagnets in our tests, so it is as sure as the calculated order and structure."}, "notes": ["These values belong to the calculated collinear order, which may well not be the real one, and another order would have others.", "The remaining notes are on the crystal's structure and ground state.", "In our tests on oxides of divalent Mn or Ni, the gap in r²SCAN with a U was mostly too narrow, by up to 1.8 eV.", "r²SCAN+U can choose the wrong magnetic order, or give one to a crystal that really has none."], "structure": {"cell": {"a": 4.609, "b": 5.269, "c": 5.251, "alpha": 100.73, "beta": 96.08, "gamma": 103.76}, "sites": [["Ni", "1a", 0, 0, 0], ["Ni", "1a", 0.0898, 0.3214, 0.5608], ["As", "1a", 0.4008, 0.868, 0.562], ["As", "1a", 0.6367, 0.4897, 0.1022], ["O", "1a", 0.1748, 0.7313, 0.7636], ["O", "1a", 0.2086, 1.0015, 0.3584], ["O", "1a", 0.3166, 0.2761, 0.8984], ["O", "1a", 0.446, 0.562, 0.3995], ["O", "1a", 0.7516, 0.0569, 0.6884], ["O", "1a", 0.8124, 0.2702, 0.2226]], "relaxed_in": "r²SCAN+U (U = 2.4 eV on Ni)", "starting_structure": "a calculated one from the Open Quantum Materials Database"}, "values": {"is_altermagnet": false, "largest_spin_moment_within_a_sphere_μB": 1.71}, "ground_state": {"method": "r²SCAN+U", "program": "dft", "energy_above_hull_meV_per_atom": 55, "magnetic_order": "antiferromagnetic"}, "notes_on_the_results": {"notes": ["In the calculated order, spins are opposed in all of the Ni1–Ni2 pairs at 3.04 Å and in all at 3.11 Å. An element's sites are numbered as they come in the structure. The real crystal's pattern can be another.", "It isn't an altermagnet, since a translation takes one spin's atoms to the other's, which makes the two spins' bands the same at every k-point. None of the orders that were searched is one."]}}